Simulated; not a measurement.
{"formula": "Ta3N5", "space_group": "Cmcm", "property": "the optical frequencies, with the atoms that move in each", "method": {"name": "lattice dynamics at Γ, starting from the crystal as relaxed in vdW-DF3-opt2", "program": "VASP 6.6.1", "run_in": "vdW-DF3-opt2", "as_run": ["VASP calculated the vibrations at Γ from displacements in vdW-DF3-opt2, for the relaxed crystal."], "in_general": "The harmonic frequencies at the zone centre of the primitive cell are calculated in the ground state's own method and magnetic order, for a metal or an insulator. They leave out the longitudinal shift, anharmonicity and the rest of the zone, so they can't show that a crystal is stable. Against 15 or more crystals' measurements, r²SCAN's and HSE06's highest frequency was typically 2 or 3% off, more if soft. Our DFT code gives the force constants, or VASP the forces on displaced atoms, from which our own scripts take them. The scripts impose the crystal's symmetry and the acoustic sum rule, and find the modes."}, "notes": ["VASP calculated the vibrations at Γ from displacements in vdW-DF3-opt2, for the relaxed crystal."], "structure": {"cell": {"a": 3.887, "b": 10.27, "c": 10.289}, "sites": [["Ta", "4c", 0, 0.198, 0.25], ["Ta", "8f", 0, 0.1334, 0.5598], ["N", "4c", 0, 0.7638, 0.25], ["N", "8f", 0, 0.0471, 0.1196], ["N", "8f", 0, 0.3086, 0.0734]], "relaxed_in": "vdW-DF3-opt2", "starting_structure": "a measured one from the Crystallography Open Database"}, "values": {"lowest_optical_vibration_at_Γ_in_cm⁻¹": 83, "highest_vibration_at_Γ_without_the_longitudinal_shift_in_cm⁻¹": 882}, "notes_on_the_results": {"notes": ["Optical vibrations at Γ in cm⁻¹, each with the element that has the largest share of its kinetic energy: 83 (93% Ta), 86 (95% Ta), 89 (93% Ta), 97 (99% Ta), 103 (97% Ta), 117 (99% Ta), 118 (99% Ta), 123 (97% Ta), 136 (99% Ta), 154 (94% Ta), 166 (91% Ta), 172 (100% N), 180 (97% Ta), 196 (96% Ta), 228 (98% Ta), 236 (96% N), 264 (97% Ta), 266 (95% N), 268 (88% N), 288 (94% N), 316 (91% N), 324 (94% N), 389 (96% N), 396 (96% N), 463 (95% N), 465 (94% N), 492 (98% N), 502 (98% N), 508 (97% N), 510 (100% N), 538 (97% N), 540 (97% N), 542 (97% N), 572 (99% N), 585 (98% N), 594 (99% N), 601 (100% N), 675 (96% N), 682 (99% N), 692 (99% N), 730 (99% N), 768 (99% N), 837 (98% N), 850 (99% N), 882 (100% N). In a polar crystal these are the transverse frequencies.", "Each element's frequency in cm⁻¹, if one of its atoms moved in every primitive cell, all in step, with the other atoms held, as a root mean square over sites and directions: Ta 170 and N 550. That leaves out the forces between an atom and its own copies, the nearest 3.9 Å away, so an atom that moved alone could be far faster. The root mean square of all the frequencies at Γ, with the three acoustic ones as zero, is 447 cm⁻¹."]}, "run_times": {"this_calculation": ["VASP, vdW-DF3-opt2 forces in one displaced cell for Γ phonons, 20 runs (16 atoms, 108 k-points): 2.6 to 7.2 min each on 16 vCPUs, summing to 1.7 h."]}}